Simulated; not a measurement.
{"formula": "Ba2CoPtO6", "space_group": "P-3m1", "property": "band gap", "method": {"name": "HSE06, without phonons or spin–orbit coupling, but for the values that name the coupling", "program": "dft", "known_error": "In our tests on 44 magnetic insulators of 3d metals, HSE06 missed the measured gap, mostly an edge of absorption, by 0.7 eV on average, and was usually too wide."}, "notes": ["Whether the gap is direct is judged in the zone of the magnetic cell, which is twice as large as the crystal's primitive cell and folds its bands.", "That is with the moments along c, and is only an estimate, since a magnet's band edges may be other states in the two methods.", "The remaining notes are on the crystal's structure and ground state.", "r²SCAN+U can choose the wrong magnetic order, or give one to a crystal that really has none."], "structure": {"cell": {"a": 5.71, "c": 5.027}, "sites": [["Ba", "2d", "1/3", "2/3", 0.2246], ["Co", "1a", 0, 0, 0], ["Pt", "1b", 0, 0, 0.5], ["O", "6i", 0.1517, 0.8483, 0.7685]], "relaxed_in": "r²SCAN+U (U = 2.3 eV on Co)", "starting_structure": "a calculated one from the Alexandria database"}, "values": {"band_gap_eV": 2.44, "gap_type": "indirect", "least_direct_gap_eV": 2.51, "band_gap_with_spin_orbit_eV": 2.35, "sizes_of_the_largest_moments_within_atomic_spheres_μB": {"Co": 1.04}}, "ground_state": {"method": "r²SCAN+U", "program": "dft", "energy_above_hull_meV_per_atom": 20, "band_gap_eV": 1.21, "band_gap_with_spin_orbit_eV": 1.12, "magnetic_order": "antiferromagnetic"}, "notes_on_the_results": {"notes": ["The gap with spin–orbit coupling is HSE06's, less the 0.09 eV that the coupling takes from the gap in r²SCAN+U on this structure."]}, "run_times": {"this_property": ["HSE06 single point with band energies (20 atoms, 30 k-points, bands at 7 k-points, spin-polarised): 3.7 min on 16 vCPUs (AMD EPYC)."]}}